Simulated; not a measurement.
{"formula": "CoSi2", "space_group": "Cmce", "property": "optical response and colour of a metal", "method": {"name": "r²SCAN", "program": "dft", "known_error": "In our tests on 21 metals, its reflectance near 633 nm missed the measured one by 4 percentage points in the median, but by 19 to 28 in copper, TiN and AuAl₂, and in an earlier test by 38 in VN."}, "notes": ["The spectrum is that of independent particles, without local fields or spin–orbit coupling. The free electrons' damping isn't calculated, but taken as 0.1 eV. The transitions between bands are smeared by 0.1 eV, and their lifetimes, which would smooth peaks and dips, are left out.", "A reflectance is a flat surface's at normal incidence, and the colour is that of its mirror reflection in daylight. They and ε are means over polarisations. The film is free-standing and has that mean ε, and the sunlight is AM1.5G. The sphere is far smaller than the wavelength, and a value for a range is a mean over photon energy. The dip is the lowest clear local minimum from 390 to 750 nm, and its place is only rough.", "The lowest plasmon is taken as the first energy at which ε₁ rises through zero with an ε₂ under 2, or under 5 if that zero is sharp. The strongest peak of energy loss can lie far higher. Over 8 eV ε₁ often grazes zero, so the plasmon can be many eV wide, and another zero could have counted. Its energy hasn't been tested against measurement.", "The remaining notes are on the crystal's structure and ground state.", "r²SCAN puts the magnetic metals Cr, Fe and Co too low in energy beside many of their compounds, so one that has been made can seem unstable, most of all where that element is among its competing phases."], "values": {"unscreened_plasma_energy_of_free_electrons_eV": 4.32, "least_unscreened_plasma_energy_over_polarisations_eV": 2.08, "polarisation_of_plasmon_and_onset": "along c", "lowest_plasmon_eV": 21.2, "interband_onset_eV": null, "reflectance_percent": {"450 nm": 37, "550 nm": 35, "633 nm": 37, "650 nm": 37}, "permittivity_at_633_nm": {"ε1": 4.9, "ε2": 10}, "dip_in_reflectance": {"wavelength_nm": 500, "reflectance_percent": 35}, "interband_ε2": {"0.5 eV": 36, "0.75 eV": 31, "1 eV": 30, "1.25 eV": 17, "1.5 eV": 11, "2 eV": 9.9, "3 eV": 12, "5 eV": 16}, "colour_CIELAB": {"L*": 66, "a*": 3, "b*": -2, "C*": 3}, "sunlight_absorbed_by_an_opaque_piece_percent": 49, "daylight_through_a_10_nm_film_percent": 41, "width_of_hyperbolic_range_eV": 0.13, "absorption_of_a_small_sphere_in_water_um2_per_um3": {"400 to 700 nm": 11, "700 to 1350 nm": 8.4}, "mean_interband_ε2_from_800_to_2500_nm": 24}, "measured": ["Measured on CoSi2 (Fm-3m): plasma energy 5.8 eV (optical)."], "structure": {"cell": {"a": 10.325, "b": 5.329, "c": 5.329}, "sites": [["Co", "8d", 0.1187, 0, 0], ["Si", "8e", 0.25, 0.2459, 0.25], ["Si", "8f", 0, 0.1594, 0.3405]], "relaxed_in": "r²SCAN", "starting_structure": "a calculated one from the Alexandria database"}, "ground_state": {"method": "r²SCAN", "program": "dft", "energy_above_hull_meV_per_atom": 61, "magnetic_order": "none"}, "notes_on_the_results": {"notes": ["The DFT code found the electrons' ground state again for the spectrum, with its own PAW datasets, at the structure that an earlier build had relaxed. The spectrum's ε₁ includes, at each photon energy, the part from the empty bands above those that are summed, and from the atoms' cores where their datasets allow that.", "The free electrons' plasma energy is 4.32 eV (2.1 along a, 5.0 along b and 5.1 along c). The plasmon is given for light polarised along c, where the crystal conducts best. That polarisation's ε₁ first rises through zero at 1.74 eV, but with an ε₂ of 7.9 that is too damped to count as a plasmon. The lowest zero that is sharp, or has little loss, is the plasmon at 21.20 eV.", "Up to 8 eV, the mean ε₂ of the transitions between bands has a local peak of 21 at 5.5 eV. For light polarised along c, the ε₂ of the transitions between bands is already over 1 at 0.3 eV, the lowest energy that is looked at, so no onset is given. A clear window, in which it stays under 1 just above the plasmon, is looked for only where the plasmon lies under 5 eV.", "At 633 nm, depending on the polarisation, it reflects 42% along a, 34% along b and 34% along c, a contrast of 8 points.", "Between 0.5 and 5 eV, a small sphere of it in water absorbs with its most prominent peak at 1.65 eV, where its cross-section for each volume is 17 μm² per μm³ and ε is −2.5 + 7.8i for the polarisation that absorbs most. By 5 eV that cross-section has risen further, to 25. The sphere's plasmon needs ε₁ near −3.5 and a small ε₂.", "From 0.52 eV to 0.65 eV the crystal is hyperbolic: ε₁ is negative for one polarisation and positive for another, and in both larger in size than ε₂. The loss matters least at 0.60 eV, where ε is 28 + 26i along a, −64 + 49i along b and −64 + 48i along c. Its lower end is set by the positive ε₁, and just beyond it ε is 23 + 24i along a. Its upper end is set by the positive ε₁, and just beyond it ε is 29 + 29i along a.", "The remaining notes are on the crystal's structure and ground state.", "The crystal lies 61 meV per atom above another structure of this formula, a measured one (COD 1008148) in space group Fm-3m."]}, "run_times": {"this_property": ["r²SCAN single point with independent-particle optics (12 atoms, 448 k-points, 69 empty bands, k·p interpolation between 224 of the k-points): 2.0 min on 16 vCPUs (Intel Xeon)."]}}